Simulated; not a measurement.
{"material": "Fm-3m Co₂FeSi(100) on P6/mmm YSi₂(10-10)", "family": "joints between two conductors", "design": {"substrate": "YSi2 P6/mmm", "film": "Co2FeSi", "fit": 1}, "method": "One abrupt interface between two stoichiometric slabs in vacuum, at 0 K, with the film strained to the substrate. Indices are on the axes of each space group's standard setting. Each crystal was relaxed beforehand in r²SCAN+rVV10 in VASP. The learned potential PET-MAD ranked its faces and endings, and with D3 chose the arrangement, and but for magnetic metals and some other magnets set the film's thinning and inner displacements and each slab's far face, which DFT holds as they are. r²SCAN+rVV10 in our DFT code (PAW, 480 eV, dipole correction) relaxed up to 6 Å on each side of the interface, and the same atoms of each slab alone, for up to three pairs of endings. The values are those of the pair with the highest work of separation less the cost of its two cuts, which is the potential's less what the bare slabs gain in DFT.", "check_against_measurements": {"summary": "The works were compared with published values for 30 pairs. The 6 pairs of solid elements, whose values rest on estimated surface energies, were 0.27 J/m² off (root mean square), but the 24 of a metal on a carbide, nitride or boride, mostly measured as liquid drops and then raised by 28% (the median by which the solid metals' calculated surface energies exceed their liquids' measured surface tensions), were 1.3 J/m² too high on average, and their differences hardly beat predicting none (1.15 against 1.26 J/m²). The work functions of 41 faces, nearly all of elements, were 0.31 eV off, and 0.11 eV too low on average. Works between other compounds, and the distance, are unchecked. About a fifth of the library was added after this comparison: most of its magnets, ordered alloys and semimetals, every crystal of over 24 atoms, and those with Pr, Nd or a noble gas.", "properties": {"work of separation": {"bar": "missed, with an error in a change of 1.18 J/m², against a bar of 0.45 and 1.44 for predicting no change", "least_change_taken_as_resolved": "1.45 J/m²"}, "contact potential": {"bar": "missed, with an error in a change of 0.41 eV, against a bar of 0.30 and 0.82 for predicting no change", "least_change_taken_as_resolved": "0.45 eV"}}}, "warnings": ["r²SCAN often makes a magnetic metal's moments too large, as it may Co₂FeSi's.", "Nothing tests how far the two crystals would react in time, or whether this interface could be grown. Other faces, endings or oxygen contents can give very different values."], "substrate": {"formula": "YSi2", "space_group": "P6/mmm", "lattice_lengths_A": [4.067, 4.067, 3.975], "face": "(10-10)", "cells_in_the_ending": 1, "outer_planes_before_relaxing": "Si, Y at 1.2 Å, Si at 2.3 Å", "on_the_relaxed_bare_face": "each element's outermost atom lies at a depth of 0.0 Å for Si and 1.1 Å for Y", "bare_work_function_eV": 4.56}, "film": {"formula": "Co2FeSi", "space_group": "Fm-3m", "lattice_lengths_A": [5.587, 5.587, 5.587], "face": "(100)", "cells_in_the_ending": 1, "outer_planes_before_relaxing": "Co₂, FeSi at 1.4 Å, Co₂ at 2.8 Å", "on_the_relaxed_bare_face": "each element's outermost atom lies at a depth of 0.0 Å for Co, 1.2 Å for Si and 1.2 Å for Fe", "note": "The lattice lengths are the unstrained crystal's, and the bare levels the strained film's.", "bare_work_function_eV": 4.27}, "fit": "1 cell of Co₂FeSi(100) on 1 of YSi₂(10-10), with [01-1] along [0001], in 16.2 Å² and 32 atoms; the film is strained by +2.9% and +0.6% in the plane and −2.0% along its normal", "values": {"work_of_separation_J_per_m2": 5.4, "shortest_distance_across_A": 2.31, "contact_potential_eV": -0.29}, "standard_errors": {}, "definitions": {"work_of_separation_J_per_m2": "The energy to part the interface into two relaxed slabs, with the film still strained.", "shortest_distance_across_A": "The shortest distance between an atom of the substrate and one of the film.", "contact_potential_eV": "The film's work function less the substrate's, on the bare faces that join."}, "search": ["the learned potential PET-MAD, with D3's dispersion, relaxed 32 placings of 2 pairs of endings, and has a work of separation of 5.07 J/m² for this one", "YSi₂ ends, before relaxing and in one cell of its face, in Si, Y at 1.2 Å, Si at 2.3 Å", "Co₂FeSi ends, before relaxing and in one cell of its face, in Co₂, FeSi at 1.4 Å, Co₂ at 2.8 Å", "the potential has no spin, and was given Ni in place of Co and Cr in place of Fe", "in the search, magnetic Co₂FeSi kept its bulk's structure throughout"], "other_endings": ["in the same DFT with Co₂FeSi ending in FeSi, Co₂ at 1.4 Å, FeSi at 2.8 Å, which ranks 2.63 J/m² behind: contact potential −0.41 eV and work of separation 2.97 J/m², with a bare work function of 4.14 eV for Co₂FeSi and Fe–Si nearest across (its joined cell's furthest atom, of Fe, moved 0.11 Å)"], "bonding": "shortest distance across 2.31 Å (Co–Si, the film's atom first); contacts within 1.17 times their covalent radii and 0.7 Å of both atoms' shortest: Co–Si 24.7 per nm² at 2.31–2.34 Å, Fe–Si 6.2 per nm² at 2.54 Å", "magnetism": ["bulk Co₂FeSi is ferromagnetic, with 1.5 µB on Co and 3.1 µB on Fe and 6.0 µB for each formula unit, which came lowest from 10 collinear starts in VASP's r²SCAN before it was relaxed, by 186 meV for each magnetic atom; longer and non-collinear orders weren't tried, and the real crystal's may differ", "in our DFT code's spheres, which differ from VASP's, its magnetic atoms nearest the interface have 1.2 µB on Co, against 1.5 to 1.6 µB on Co at the bare face; inside the slab they have 3.1 µB on Fe and 1.5 µB on Co", "with spins started as in the bulk, the joined cell has 29.2 µB, and its parts 29.2"], "moments_of_the_structures_atoms_bohr_magnetons": [-0.0, -0.0, 0.0, 0.0, -0.0, 0.0, 0.0, -0.0, 0.01, -0.01, -0.02, -0.01, 3.26, 0.02, 1.59, 1.58, 3.06, -0.0, 1.53, 1.53, 3.1, -0.0, 1.51, 1.51, 3.08, -0.01, 1.48, 1.5, 3.0, -0.02, 1.21, 1.16], "structure": {"cell_A": [[3.975, 0.0, 0.0], [0.0, 4.067, 0.0], [0.0, 0.0, 40.32]], "symbols": "Si Y Si Si Y Si Si Y Si Si Y Si Fe Si Co Co Fe Si Co Co Fe Si Co Co Fe Si Co Co Fe Si Co Co", "substrate_atoms": 12, "positions_from_the_learned_potential_A": [[1.99, 4.06, 7.04], [0.0, 2.03, 8.12], [1.99, 4.06, 9.31], [1.99, 2.03, 10.52], [3.97, 4.07, 11.72], [1.99, 2.03, 12.83], [1.99, 4.07, 14.01], [3.97, 2.03, 15.14], [1.99, 4.05, 16.34], [1.99, 2.02, 17.49], [0.0, 4.05, 18.65], [1.99, 2.02, 19.82], [1.99, 2.02, 33.28], [0.0, 4.06, 33.28], [1.99, 4.06, 31.91], [0.0, 2.02, 31.91], [0.0, 4.06, 30.54], [1.99, 2.02, 30.54], [0.0, 2.02, 29.18], [1.99, 4.06, 29.18], [1.99, 2.02, 27.81], [0.0, 4.06, 27.81], [1.99, 4.06, 26.44], [0.0, 2.02, 26.44], [0.0, 4.06, 25.07], [1.99, 2.02, 25.07], [0.0, 2.02, 23.7], [1.99, 4.06, 23.7], [1.99, 2.02, 22.33], [0.0, 4.06, 22.33], [1.99, 4.06, 20.96], [0.0, 2.02, 20.96]], "relaxed_positions_A": [[1.99, 4.06, 7.04], [0.0, 2.03, 8.12], [1.99, 4.06, 9.31], [1.99, 2.03, 10.52], [3.97, 4.07, 11.72], [1.99, 2.03, 12.83], [1.99, 4.07, 14.01], [3.98, 2.03, 15.12], [1.99, 4.06, 16.29], [1.99, 2.02, 17.42], [0.0, 4.06, 18.6], [1.99, 2.02, 19.78], [1.99, 2.02, 33.26], [0.0, 4.06, 33.26], [1.99, 4.06, 31.89], [0.0, 2.02, 31.89], [0.0, 4.06, 30.52], [1.99, 2.02, 30.52], [0.0, 2.02, 29.15], [1.99, 4.06, 29.15], [1.99, 2.02, 27.78], [0.0, 4.06, 27.78], [1.99, 4.06, 26.41], [0.0, 2.02, 26.41], [0.0, 4.06, 25.02], [1.99, 2.02, 25.03], [0.0, 2.02, 23.68], [1.99, 4.06, 23.67], [1.99, 2.02, 22.32], [0.0, 4.06, 22.23], [1.99, 4.06, 20.95], [0.0, 2.02, 20.97]], "largest_force_eV_per_A": 0.046}, "run_times": ["structure search with the learned potential PET-MAD and D3 (32 atoms): 67 s on 16 vCPUs (AMD EPYC).", "r²SCAN+rVV10 relaxation of a slab in our DFT code, 5 runs (12 to 32 atoms): 36 to 343 s each on 16 vCPUs (Intel Xeon).", "r²SCAN+rVV10 single point of a slab in our DFT code, 5 runs (12 to 32 atoms): 10 to 161 s each on 16 vCPUs (Intel Xeon)."]}